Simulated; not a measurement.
{"formula": "AgBi4F13", "space_group": "I-4", "property": "Seebeck coefficient against doping and temperature", "of": {"carriers": "holes"}, "method": {"name": "Boltzmann equation at a constant relaxation time, on HSE06's bands with spin–orbit coupling, as our own script fitted them to its levels and r²SCAN's", "program": "The DFT code and BoltzTraP2 26.3.1", "known_error": "In our only tests with gaps over 1 eV in r²SCAN, on three oxides and TiCoSb, whose gaps reach 2.2 eV, it fell short of all 14 measured coefficients, typically by a third."}, "notes": ["BoltzTraP2 interpolated the bands from 116 k-points that symmetry leaves distinct, and misses further points near the edges by about 2 meV.", "Each mass is that of one parabolic band with as many holes and the same conductivity or Seebeck coefficient.", "While one sign of carrier conducts, the coefficient depends on how the relaxation time changes with energy, and not on its length. The second set of values has scattering in proportion to the density of states, which in doped crystals missed measurements by more, nearly always falling short, and sometimes had the wrong sign.", "Doping only moves the Fermi level in the static crystal's bands, which is crude at 10²¹ per cm³. Phonon drag and polarons are left out, and whether the crystal can be so doped or so heated isn't calculated.", "The remaining notes are on the crystal's structure and ground state.", "r²SCAN puts Cu's and Ag's filled d levels too high, so such a compound's gap is typically 1 to 2 eV too narrow, and can close.", "With spin–orbit coupling a gap in r²SCAN is usually too narrow, so it needn't be nearer the real one than the gap without."], "caution": "Some of these results are doubtful; see the notes after them.", "values": {"net_doping_per_cm3": [1e+18, 1e+19, 1e+20, 1e+21], "seebeck_coefficient_microvolt_per_K": {"300 K": [790, 592, 393, 188], "600 K": [812, 613, 414, 211], "900 K": [822, 623, 424, 222]}, "seebeck_coefficient_with_scattering_by_density_of_states_microvolt_per_K": {"300 K": [796, 597, 398, 193], "600 K": [814, 615, 416, 213], "900 K": [823, 624, 426, 223]}, "seebeck_coefficient_by_axis_microvolt_per_K": {"a": {"300 K": [794, 595, 396, 196], "600 K": [816, 618, 419, 216], "900 K": [827, 628, 430, 227]}, "c": {"300 K": [790, 592, 393, 188], "600 K": [812, 613, 414, 211], "900 K": [821, 623, 424, 221]}}, "conductivity_over_relaxation_time_1e18_per_ohm_m_s": {"300 K": [0.00076, 0.0076, 0.075, 0.7], "600 K": [0.00042, 0.0042, 0.042, 0.39], "900 K": [0.00028, 0.0028, 0.028, 0.26]}, "conductivity_over_relaxation_time_by_axis_1e18_per_ohm_m_s": {"a": {"300 K": [6.3e-05, 0.00063, 0.0063, 0.058], "600 K": [3.7e-05, 0.00037, 0.0036, 0.034], "900 K": [2.5e-05, 0.00025, 0.0025, 0.023]}, "c": {"300 K": [0.0022, 0.022, 0.21, 2.0], "600 K": [0.0012, 0.012, 0.12, 1.1], "900 K": [0.0008, 0.008, 0.079, 0.74]}}, "fermi_level_below_the_valence_band_top_eV": {"300 K": [-0.21, -0.15, -0.09, -0.02], "600 K": [-0.44, -0.33, -0.21, -0.08], "900 K": [-0.69, -0.51, -0.33, -0.15]}, "conductivity_mass_in_electron_masses": {"300 K": [37, 37, 37, 40], "600 K": [66, 67, 67, 72], "900 K": [100, 100, 100, 110]}, "seebeck_mass_in_electron_masses": {"300 K": [10, 10, 9.8, 8.7], "600 K": [5.9, 5.9, 5.8, 5.3], "900 K": [4.2, 4.2, 4.2, 3.9]}, "highest_power_factor_over_relaxation_time_1e10_W_per_m_K2_s": {"300 K": 2.5, "600 K": 1.7, "900 K": 1.3}, "doping_at_that_power_factor_per_cm3": {"300 K": 8e+20, "600 K": 1e+21, "900 K": 1e+21}, "seebeck_coefficient_at_that_power_factor_microvolt_per_K": {"300 K": 206, "600 K": 211, "900 K": 222}, "gap_of_these_bands_eV": 4.81}, "structure": {"cell": {"a": 9.093, "c": 6.043}, "sites": [["Ag", "2a", 0, 0, 0], ["Bi", "8g", 0.0618, 0.2976, 0.5095], ["F", "2c", 0, 0.5, 0.25], ["F", "8g", 0.0665, 0.3588, 0.8935], ["F", "8g", 0.0834, 0.8588, 0.6871], ["F", "8g", 0.1204, 0.7704, 0.2765]], "relaxed_in": "r²SCAN", "starting_structure": "a guess, made by putting other elements into another crystal's structure, and relaxing or resizing it with learned potentials"}, "ground_state": {"method": "r²SCAN", "program": "dft", "energy_above_hull_meV_per_atom": 0, "magnetic_order": "none"}, "notes_on_the_results": {"notes": ["The holes are so heavy that they may hop rather than move in bands, which the calculation assumes.", "The bands are r²SCAN's, corrected by a fit to HSE06's own levels at 36 k-points. Near the edges the fit misses a point that is left out of it by about 2 meV, on average.", "The bands have a gap of 4.81 eV, against a gap of 3.49 eV in r²SCAN with spin–orbit coupling.", "Within 0.3 eV of their top, the valence bands have maxima at the zone-boundary point k = (1, 0, 0) (one valley) and at the zone-boundary point k = (1, 0, 0) (one valley, 0.08 eV lower). Here k is in the reciprocal axes of the conventional cell. Valleys with a barrier of under 15 meV between them count as one.", "The values without an axis are for grains of all orientations side by side. It can conduct under 5% as well in the plane of a and b as it does at best, so the coefficient there is of little use.", "The highest power factor is sought among the dopings of 10¹⁷ to 10²¹ per cm³ that give the coefficient the carriers' own sign, and leave the Fermi level within 0.5 eV of the gap. At 600 and 900 K it is still rising at one of those limits."]}, "run_times": {"this_property": ["r²SCAN+SOC single point with band energies, 5 runs (18 atoms, 45 k-points): from 14 s (bands at 7 k-points) to 39 s (bands at 59 k-points) on 16 vCPUs (AMD EPYC), summing to 2.1 min.", "Gaussian-process model of a hybrid's correction to the bands, 3 runs: 2 s each on 4 vCPUs (AMD EPYC), summing to 6 s.", "HSE06+SOC single point with band energies, 4 runs (18 atoms, 3×3×3 k-mesh, light settings): from 61 s (bands at 6 k-points) to 88 s (bands at 9 k-points) on 32 vCPUs (AMD EPYC), summing to 4.8 min.", "BoltzTraP2, band interpolation and Boltzmann transport (18 atoms, 18 bands, 116 irreducible k-points): 6 s on 4 vCPUs (AMD EPYC).", "BoltzTraP2, band interpolation and search for valleys (18 atoms, 18 bands, 116 irreducible k-points): 3 s on 4 vCPUs (AMD EPYC).", "Together these used 3.1 vCPU-hours."]}}